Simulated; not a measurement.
{"material": "amorphous Si₁O₀.₈N₀.₈ on 3C-SiC", "family": "amorphous insulators on silicon, germanium and other cubic channels", "design": {"channel": "3C-SiC", "host": "Si", "guest": null, "share": 0.2, "nitrogen": 0.5}, "what": "one periodic stack of amorphous Si₁O₀.₈N₀.₈ and 3C-SiC(001), with two interfaces", "formula": "C60N40O40Si110", "method": "A stack is periodic, with two abrupt interfaces on 3C-SiC(001), and has no native oxide, interlayer, hydrogen or fixed charge. Both of the channel's faces end in Si. The insulator has just enough extra anions to take the electrons of the faces' cut bonds. The insulator was melted and quenched between the faces by the learned potential PET-MAD, with every mass set to 25 u, under restraints that keep the channel whole, its back bonds free of anions, the anions apart and the film unpolarised. Then r²SCAN relaxed it for up to about eight steps at one k-point, with the channel's inner planes held, and lined up the two sides by the potentials at their atoms. The insulator's edges are medians over 5 cells of the glass alone, which PET-MAD quenched and r²SCAN relaxed. They are from PBE0 with 1/ε∞ of exact exchange, in one snapshot of PET-MAD's zero-point and 300 K vibrations. The channel's edges are HSE06's at r²SCAN's lattice, with the valence edge raised as spin–orbit coupling raises r²SCAN's. The code is our DFT code, but for the channel's lattice and spin–orbit shift and the glass's ε∞, which are VASP's.", "check_against_measurements": {"summary": "This method failed its check, against internal photoemission from one group on 12 channels and photoemission from seven groups on silicon. Between channels, a change in the insulator's conduction edge over the channel's valence edge was 0.68 eV off (root mean square), where 0.5 was allowed and predicting no change gives 0.70. A change of insulator was 0.69 eV off for electrons, against 0.64, and 0.87 for holes, against 0.92. Without silica, both were about twice as far off as predicting no change. Against internal photoemission, the conduction edges of insulators other than silica lay 0.5 eV too low on silicon, on average, and 0.5 eV too high on germanium. Barriers for holes were 0.7 eV too high on average, and Al₂O₃'s and HfO₂'s on silicon 0.9 to 2.3 eV too high. Nine of the alloy channels weren't compared, SiGe among them. The channel's gap, which the barrier for electrons subtracts, is unchecked, as are the density, the permittivity and the bonds.", "properties": {}}, "caveats": ["The potential feels no long-range field, and it sets where the ions near the interface end up, and so the interface's dipole. Melting eight pairs again in r²SCAN moved their mean barriers by up to 0.7 eV, and the standard errors leave that out.", "A stack has a gap if r²SCAN gives it over 0.3 eV at its one k-point. The others are averaged in, and the mean is unsound if they are the majority.", "By our own rule, a cell is partly crystallised if its cations' strongest Bragg peak is over half a perfect crystal's. Glassy ones have 0.15 to 0.4 of it, and some lie between.", "The hybrid's gaps of these glasses can miss those of real films by about 2 eV either way. Silica's is 9.9 eV against a measured 8.9 (Afanas'ev and Stesmans, 2000)."], "against_photoemission": "This very pair wasn't compared. In the check's SiO₂ on 3C-SiC, the insulator's conduction edge over the channel's valence edge is within 0.1 eV of one group's measured value, and the barrier for holes is 1.09 eV above what follows from that group's gap of the insulator. Nitrogen moves the valence edge, and this design may miss by another amount.", "this_stack": {"electron_barrier_ev": 3.793, "hole_barrier_ev": 0.413, "r2scan_gap_at_one_k_point_ev": 1.279}, "mean_of_all_stacks": {"electron_barrier_ev": 3.466, "hole_barrier_ev": 0.74, "percent_with_a_gap": 80.0}, "partly_crystallised": false, "strongest_bragg_peak_of_the_cations": 0.331, "mean_atom_of_the_channel_faces": {"bonds_to_insulator_anions": 2.0, "bonds_to_insulator_cations": 0.0, "bonds_along_the_face": 0.0, "share_with_under_four_bonds": 0.0}, "largest_force_left_ev_angstrom": 0.034, "quench_ps": 13.8, "structure_from_learned_potential": {"lattice_angstrom": [[8.708, 4.354, 0.0], [-4.354, 8.708, 0.0], [0.0, 0.0, 31.026]], "sites_fractional": [["Si", 0.9741, 0.9792, 0.4203], ["Si", 0.3331, 0.1051, 0.4239], ["Si", 0.2065, 0.3979, 0.4239], ["Si", 0.5066, 0.502, 0.4196], ["Si", 0.3952, 0.7983, 0.4172], ["Si", 0.6772, 0.8956, 0.4172], ["Si", 0.6168, 0.2105, 0.42], ["Si", 0.9002, 0.2996, 0.4266], ["Si", 0.7985, 0.5996, 0.4199], ["Si", 0.0942, 0.6952, 0.4186], ["C", 0.2557, 0.2473, 0.3891], ["C", 0.3513, 0.9544, 0.3856], ["C", 0.448, 0.6485, 0.385], ["C", 0.5559, 0.354, 0.3846], ["C", 0.6499, 0.0525, 0.3848], ["C", 0.7458, 0.7494, 0.3851], ["C", 0.8521, 0.4458, 0.3876], ["C", 0.9533, 0.1454, 0.3909], ["C", 0.0441, 0.8472, 0.3849], ["C", 0.1533, 0.5456, 0.3871], ["Si", 0.1037, 0.1979, 0.3531], ["Si", 0.1994, 0.9027, 0.3508], ["Si", 0.2991, 0.5981, 0.3504], ["Si", 0.403, 0.3007, 0.3513], ["Si", 0.5003, 0.0024, 0.3496], ["Si", 0.5976, 0.6985, 0.3497], ["Si", 0.7037, 0.4008, 0.3505], ["Si", 0.8012, 0.0995, 0.351], ["Si", 0.895, 0.7986, 0.3494], ["Si", 0.0006, 0.4969, 0.3516], ["C", 0.15, 0.05, 0.3157], ["C", 0.45, 0.15, 0.3157], ["C", 0.35, 0.45, 0.3157], ["C", 0.65, 0.55, 0.3157], ["C", 0.55, 0.85, 0.3157], ["C", 0.85, 0.95, 0.3157], ["C", 0.75, 0.25, 0.3157], ["C", 0.05, 0.35, 0.3157], ["C", 0.95, 0.65, 0.3157], ["C", 0.25, 0.75, 0.3157], ["Si", 0.0, 0.0, 0.2807], ["Si", 0.3, 0.1, 0.2807], ["Si", 0.2, 0.4, 0.2807], ["Si", 0.5, 0.5, 0.2807], ["Si", 0.4, 0.8, 0.2807], ["Si", 0.7, 0.9, 0.2807], ["Si", 0.6, 0.2, 0.2807], ["Si", 0.9, 0.3, 0.2807], ["Si", 0.8, 0.6, 0.2807], ["Si", 0.1, 0.7, 0.2807], ["C", 0.25, 0.25, 0.2456], ["C", 0.35, 0.95, 0.2456], ["C", 0.45, 0.65, 0.2456], ["C", 0.55, 0.35, 0.2456], ["C", 0.65, 0.05, 0.2456], ["C", 0.75, 0.75, 0.2456], ["C", 0.85, 0.45, 0.2456], ["C", 0.95, 0.15, 0.2456], ["C", 0.05, 0.85, 0.2456], ["C", 0.15, 0.55, 0.2456], ["Si", 0.1, 0.2, 0.2105], ["Si", 0.2, 0.9, 0.2105], ["Si", 0.3, 0.6, 0.2105], ["Si", 0.4, 0.3, 0.2105], ["Si", 0.5, 1.0, 0.2105], ["Si", 0.6, 0.7, 0.2105], ["Si", 0.7, 0.4, 0.2105], ["Si", 0.8, 0.1, 0.2105], ["Si", 0.9, 0.8, 0.2105], ["Si", 1.0, 0.5, 0.2105], ["C", 0.15, 0.05, 0.1754], ["C", 0.45, 0.15, 0.1754], ["C", 0.35, 0.45, 0.1754], ["C", 0.65, 0.55, 0.1754], ["C", 0.55, 0.85, 0.1754], ["C", 0.85, 0.95, 0.1754], ["C", 0.75, 0.25, 0.1754], ["C", 0.05, 0.35, 0.1754], ["C", 0.95, 0.65, 0.1754], ["C", 0.25, 0.75, 0.1754], ["Si", 0.0, 0.0, 0.1403], ["Si", 0.3, 0.1, 0.1403], ["Si", 0.2, 0.4, 0.1403], ["Si", 0.5, 0.5, 0.1403], ["Si", 0.4, 0.8, 0.1403], ["Si", 0.7, 0.9, 0.1403], ["Si", 0.6, 0.2, 0.1403], ["Si", 0.9, 0.3, 0.1403], ["Si", 0.8, 0.6, 0.1403], ["Si", 0.1, 0.7, 0.1403], ["C", 0.25, 0.25, 0.1053], ["C", 0.35, 0.95, 0.1053], ["C", 0.45, 0.65, 0.1053], ["C", 0.55, 0.35, 0.1053], ["C", 0.65, 0.05, 0.1053], ["C", 0.75, 0.75, 0.1053], ["C", 0.85, 0.45, 0.1053], ["C", 0.95, 0.15, 0.1053], ["C", 0.05, 0.85, 0.1053], ["C", 0.15, 0.55, 0.1053], ["Si", 0.0988, 0.1987, 0.0706], ["Si", 0.1996, 0.8997, 0.0699], ["Si", 0.3007, 0.6022, 0.0708], ["Si", 0.4007, 0.3022, 0.0699], ["Si", 0.5009, 0.0001, 0.0702], ["Si", 0.5995, 0.7026, 0.0694], ["Si", 0.6976, 0.4027, 0.0702], ["Si", 0.7986, 0.1, 0.0693], ["Si", 0.8989, 0.8019, 0.0702], ["Si", 0.998, 0.5009, 0.071], ["C", 0.1458, 0.05, 0.034], ["C", 0.4488, 0.1491, 0.0344], ["C", 0.3503, 0.456, 0.0347], ["C", 0.6474, 0.5503, 0.0337], ["C", 0.5519, 0.8555, 0.0334], ["C", 0.8497, 0.9492, 0.0329], ["C", 0.7445, 0.2549, 0.0343], ["C", 0.0465, 0.3485, 0.0364], ["C", 0.9473, 0.6514, 0.036], ["C", 0.2533, 0.7494, 0.0347], ["Si", 0.9978, 0.0024, 0.9976], ["Si", 0.2967, 0.0966, 0.0008], ["Si", 0.1946, 0.4009, 0.0038], ["Si", 0.495, 0.516, 0.9982], ["Si", 0.4025, 0.8038, 0.9987], ["Si", 0.7015, 0.901, 0.9966], ["Si", 0.5973, 0.1965, 0.0002], ["Si", 0.8975, 0.3052, 0.0008], ["Si", 0.7998, 0.6027, 0.9998], ["Si", 0.0989, 0.6955, 0.0028], ["Si", 0.9674, 0.6614, 0.6687], ["Si", 0.8167, 0.4692, 0.7143], ["O", 0.3773, 0.6234, 0.8431], ["N", 0.3826, 0.4417, 0.6717], ["N", 0.3672, 0.446, 0.4513], ["N", 0.0067, 0.9906, 0.8176], ["O", 0.0126, 0.4697, 0.9004], ["N", 0.2628, 0.0547, 0.4722], ["N", 0.2514, 0.2546, 0.975], ["O", 0.6007, 0.4678, 0.6088], ["N", 0.7906, 0.8277, 0.5256], ["Si", 0.1544, 0.535, 0.9193], ["O", 0.2316, 0.4197, 0.8306], ["Si", 0.0008, 0.6721, 0.7622], ["N", 0.8264, 0.0239, 0.8919], ["N", 0.5088, 0.3502, 0.8518], ["Si", 0.8898, 0.3731, 0.7852], ["O", 0.8186, 0.9474, 0.445], ["N", 0.7712, 0.294, 0.9093], ["N", 0.1139, 0.7115, 0.8027], ["O", 0.0906, 0.9452, 0.6677], ["N", 0.3104, 0.7121, 0.5986], ["Si", 0.8696, 0.9485, 0.5006], ["O", 0.6058, 0.8372, 0.8978], ["N", 0.0371, 0.2257, 0.8674], ["Si", 0.312, 0.3334, 0.6361], ["O", 0.0432, 0.2967, 0.7879], ["Si", 0.3805, 0.7274, 0.5478], ["Si", 0.5773, 0.3262, 0.5803], ["N", 0.1452, 0.5473, 0.9739], ["Si", 0.1723, 0.6053, 0.5979], ["Si", 0.1466, 0.4055, 0.5537], ["Si", 0.3922, 0.7965, 0.6397], ["O", 0.693, 0.9694, 0.5964], ["N", 0.7213, 0.231, 0.5752], ["Si", 0.5164, 0.5166, 0.6516], ["O", 0.3124, 0.8044, 0.6852], ["O", 0.6327, 0.8215, 0.7215], ["Si", 0.1432, 0.8923, 0.7986], ["Si", 0.1533, 0.2717, 0.8279], ["N", 0.5569, 0.3353, 0.5238], ["N", 0.8705, 0.1151, 0.5158], ["O", 0.9934, 0.1827, 0.6889], ["O", 0.7316, 0.9185, 0.821], ["O", 0.0475, 0.6757, 0.624], ["O", 0.0021, 0.3264, 0.5512], ["Si", 0.9796, 0.1618, 0.5556], ["N", 0.8172, 0.0288, 0.7405], ["O", 0.852, 0.4544, 0.9784], ["N", 0.1705, 0.6977, 0.8964], ["N", 0.054, 0.8397, 0.9718], ["Si", 0.0693, 0.1027, 0.649], ["N", 0.45, 0.2508, 0.6097], ["Si", 0.4107, 0.4185, 0.506], ["O", 0.2739, 0.8762, 0.8318], ["Si", 0.1171, 0.8434, 0.9213], ["Si", 0.794, 0.1355, 0.9335], ["O", 0.1219, 0.0889, 0.5415], ["N", 0.0737, 0.6996, 0.7113], ["O", 0.6511, 0.556, 0.4443], ["Si", 0.4408, 0.1834, 0.8579], ["O", 0.4047, 0.5757, 0.5267], ["O", 0.7413, 0.1435, 0.6638], ["O", 0.9467, 0.6513, 0.4433], ["Si", 0.6996, 0.1977, 0.517], ["O", 0.9106, 0.5027, 0.6723], ["O", 0.2619, 0.8248, 0.5249], ["N", 0.7478, 0.2535, 0.4552], ["N", 0.4677, 0.6663, 0.9662], ["N", 0.8163, 0.3909, 0.8359], ["N", 0.8252, 0.7674, 0.6746], ["N", 0.2024, 0.4327, 0.6057], ["N", 0.9343, 0.1544, 0.9695], ["O", 0.346, 0.9506, 0.9753], ["N", 0.9495, 0.1045, 0.6071], ["O", 0.0549, 0.35, 0.4473], ["Si", 0.2044, 0.8915, 0.482], ["N", 0.2674, 0.3211, 0.5223], ["Si", 0.8609, 0.9495, 0.79], ["O", 0.6651, 0.5411, 0.6969], ["N", 0.6616, 0.065, 0.967], ["Si", 0.2372, 0.715, 0.8432], ["Si", 0.6762, 0.9575, 0.8682], ["O", 0.1795, 0.9317, 0.7492], ["Si", 0.3722, 0.4631, 0.8575], ["N", 0.2394, 0.7667, 0.4446], ["Si", 0.8365, 0.1673, 0.7076], ["Si", 0.3683, 0.0977, 0.6073], ["Si", 0.3671, 0.3088, 0.9382], ["Si", 0.6556, 0.9114, 0.5473], ["O", 0.5557, 0.0671, 0.8541], ["N", 0.884, 0.8001, 0.7639], ["N", 0.9037, 0.5281, 0.7591], ["Si", 0.6712, 0.4075, 0.8738], ["O", 0.4065, 0.1778, 0.9099], ["O", 0.4768, 0.1629, 0.4442], ["N", 0.1203, 0.9911, 0.9005], ["O", 0.5378, 0.8474, 0.4436], ["O", 0.6166, 0.0476, 0.5159], ["Si", 0.9965, 0.0525, 0.8706], ["Si", 0.6593, 0.7119, 0.6829], ["Si", 0.7972, 0.8645, 0.7212], ["O", 0.5214, 0.8115, 0.5501], ["O", 0.0316, 0.9258, 0.4731], ["Si", 0.7715, 0.1094, 0.6123], ["O", 0.3665, 0.0693, 0.5553], ["N", 0.2286, 0.1671, 0.6363], ["Si", 0.2651, 0.1436, 0.5215], ["N", 0.8002, 0.3109, 0.7376], ["N", 0.5313, 0.694, 0.6488], ["N", 0.7415, 0.7445, 0.9678], ["O", 0.4242, 0.9556, 0.6279], ["O", 0.5176, 0.3501, 0.9697], ["Si", 0.6174, 0.694, 0.9272], ["O", 0.2942, 0.1717, 0.8302], ["Si", 0.1654, 0.8485, 0.7034], ["N", 0.3075, 0.4451, 0.9098], ["O", 0.1247, 0.5723, 0.547], ["N", 0.6408, 0.5537, 0.8992], ["Si", 0.9177, 0.3458, 0.8802]]}, "structure_after_r2scan": {"lattice_angstrom": [[8.708, 4.354, 0.0], [-4.354, 8.708, 0.0], [0.0, 0.0, 31.026]], "sites_fractional": [["Si", 0.9759, 0.9799, 0.4205], ["Si", 0.3326, 0.1042, 0.424], ["Si", 0.2072, 0.3973, 0.4242], ["Si", 0.5068, 0.5008, 0.42], ["Si", 0.3961, 0.7982, 0.4175], ["Si", 0.6783, 0.8957, 0.417], ["Si", 0.6173, 0.2096, 0.42], ["Si", 0.8996, 0.2993, 0.4262], ["Si", 0.7989, 0.5991, 0.4198], ["Si", 0.0944, 0.695, 0.4188], ["C", 0.2558, 0.247, 0.3891], ["C", 0.3513, 0.9538, 0.3856], ["C", 0.4485, 0.6479, 0.3851], ["C", 0.5557, 0.3534, 0.3846], ["C", 0.6499, 0.0516, 0.3846], ["C", 0.7465, 0.7494, 0.3852], ["C", 0.8524, 0.4464, 0.3871], ["C", 0.9535, 0.145, 0.3904], ["C", 0.0446, 0.8474, 0.385], ["C", 0.1538, 0.5455, 0.3871], ["Si", 0.1038, 0.198, 0.3533], ["Si", 0.1995, 0.9025, 0.351], ["Si", 0.2995, 0.5982, 0.3508], ["Si", 0.403, 0.3004, 0.3516], ["Si", 0.4999, 0.0023, 0.3499], ["Si", 0.5978, 0.6984, 0.3501], ["Si", 0.7034, 0.401, 0.3508], ["Si", 0.8013, 0.0989, 0.3512], ["Si", 0.8956, 0.7989, 0.3497], ["Si", 0.0011, 0.4971, 0.3519], ["C", 0.15, 0.05, 0.3157], ["C", 0.45, 0.15, 0.3157], ["C", 0.35, 0.45, 0.3157], ["C", 0.65, 0.55, 0.3157], ["C", 0.55, 0.85, 0.3157], ["C", 0.85, 0.95, 0.3157], ["C", 0.75, 0.25, 0.3157], ["C", 0.05, 0.35, 0.3157], ["C", 0.95, 0.65, 0.3157], ["C", 0.25, 0.75, 0.3157], ["Si", 0.0, 0.0, 0.2807], ["Si", 0.3, 0.1, 0.2807], ["Si", 0.2, 0.4, 0.2807], ["Si", 0.5, 0.5, 0.2807], ["Si", 0.4, 0.8, 0.2807], ["Si", 0.7, 0.9, 0.2807], ["Si", 0.6, 0.2, 0.2807], ["Si", 0.9, 0.3, 0.2807], ["Si", 0.8, 0.6, 0.2807], ["Si", 0.1, 0.7, 0.2807], ["C", 0.25, 0.25, 0.2456], ["C", 0.35, 0.95, 0.2456], ["C", 0.45, 0.65, 0.2456], ["C", 0.55, 0.35, 0.2456], ["C", 0.65, 0.05, 0.2456], ["C", 0.75, 0.75, 0.2456], ["C", 0.85, 0.45, 0.2456], ["C", 0.95, 0.15, 0.2456], ["C", 0.05, 0.85, 0.2456], ["C", 0.15, 0.55, 0.2456], ["Si", 0.1, 0.2, 0.2105], ["Si", 0.2, 0.9, 0.2105], ["Si", 0.3, 0.6, 0.2105], ["Si", 0.4, 0.3, 0.2105], ["Si", 0.5, 1.0, 0.2105], ["Si", 0.6, 0.7, 0.2105], ["Si", 0.7, 0.4, 0.2105], ["Si", 0.8, 0.1, 0.2105], ["Si", 0.9, 0.8, 0.2105], ["Si", 1.0, 0.5, 0.2105], ["C", 0.15, 0.05, 0.1754], ["C", 0.45, 0.15, 0.1754], ["C", 0.35, 0.45, 0.1754], ["C", 0.65, 0.55, 0.1754], ["C", 0.55, 0.85, 0.1754], ["C", 0.85, 0.95, 0.1754], ["C", 0.75, 0.25, 0.1754], ["C", 0.05, 0.35, 0.1754], ["C", 0.95, 0.65, 0.1754], ["C", 0.25, 0.75, 0.1754], ["Si", 0.0, 0.0, 0.1403], ["Si", 0.3, 0.1, 0.1403], ["Si", 0.2, 0.4, 0.1403], ["Si", 0.5, 0.5, 0.1403], ["Si", 0.4, 0.8, 0.1403], ["Si", 0.7, 0.9, 0.1403], ["Si", 0.6, 0.2, 0.1403], ["Si", 0.9, 0.3, 0.1403], ["Si", 0.8, 0.6, 0.1403], ["Si", 0.1, 0.7, 0.1403], ["C", 0.25, 0.25, 0.1053], ["C", 0.35, 0.95, 0.1053], ["C", 0.45, 0.65, 0.1053], ["C", 0.55, 0.35, 0.1053], ["C", 0.65, 0.05, 0.1053], ["C", 0.75, 0.75, 0.1053], ["C", 0.85, 0.45, 0.1053], ["C", 0.95, 0.15, 0.1053], ["C", 0.05, 0.85, 0.1053], ["C", 0.15, 0.55, 0.1053], ["Si", 0.0991, 0.1988, 0.0705], ["Si", 0.1999, 0.8995, 0.0697], ["Si", 0.3006, 0.6021, 0.0707], ["Si", 0.4009, 0.3022, 0.0698], ["Si", 0.5009, 0.0002, 0.0701], ["Si", 0.5996, 0.7023, 0.0692], ["Si", 0.6979, 0.4021, 0.0701], ["Si", 0.7989, 0.0996, 0.0691], ["Si", 0.8994, 0.8014, 0.0701], ["Si", 0.9981, 0.5007, 0.0709], ["C", 0.1468, 0.05, 0.0343], ["C", 0.4494, 0.1492, 0.0347], ["C", 0.3505, 0.4558, 0.0349], ["C", 0.6475, 0.5492, 0.0339], ["C", 0.5519, 0.8556, 0.0338], ["C", 0.8507, 0.9484, 0.0333], ["C", 0.7446, 0.2546, 0.0345], ["C", 0.047, 0.3484, 0.0367], ["C", 0.9477, 0.6511, 0.0363], ["C", 0.2531, 0.7492, 0.0349], ["Si", 0.9993, 0.0016, 0.9978], ["Si", 0.2972, 0.097, 0.0009], ["Si", 0.1948, 0.4007, 0.0038], ["Si", 0.4953, 0.516, 0.9984], ["Si", 0.4028, 0.8037, 0.9991], ["Si", 0.7022, 0.9004, 0.997], ["Si", 0.5976, 0.1963, 0.0003], ["Si", 0.8982, 0.3044, 0.0011], ["Si", 0.8001, 0.6021, 0.0001], ["Si", 0.0991, 0.6951, 0.0029], ["Si", 0.968, 0.6595, 0.6697], ["Si", 0.8181, 0.4672, 0.7153], ["O", 0.3798, 0.6219, 0.8437], ["N", 0.3843, 0.4344, 0.6741], ["N", 0.3679, 0.4447, 0.4518], ["N", 0.0103, 0.989, 0.8187], ["O", 0.0147, 0.4711, 0.8999], ["N", 0.2638, 0.053, 0.4725], ["N", 0.2523, 0.2546, 0.9754], ["O", 0.6, 0.4643, 0.6111], ["N", 0.7902, 0.8268, 0.5249], ["Si", 0.1558, 0.5353, 0.9195], ["O", 0.2339, 0.4172, 0.8312], ["Si", 0.0031, 0.6701, 0.7631], ["N", 0.8295, 0.0223, 0.8931], ["N", 0.5103, 0.3485, 0.853], ["Si", 0.8908, 0.3709, 0.7857], ["O", 0.8193, 0.9481, 0.4449], ["N", 0.7739, 0.293, 0.9102], ["N", 0.1177, 0.7105, 0.8034], ["O", 0.0889, 0.9434, 0.6687], ["N", 0.31, 0.7108, 0.5992], ["Si", 0.8694, 0.9486, 0.5007], ["O", 0.6095, 0.8355, 0.8983], ["N", 0.0398, 0.225, 0.8685], ["Si", 0.312, 0.331, 0.6374], ["O", 0.0437, 0.2942, 0.789], ["Si", 0.3799, 0.725, 0.5486], ["Si", 0.5769, 0.3245, 0.5823], ["N", 0.145, 0.5469, 0.9742], ["Si", 0.1717, 0.6036, 0.5987], ["Si", 0.1459, 0.4035, 0.555], ["Si", 0.3926, 0.7946, 0.6405], ["O", 0.6943, 0.9644, 0.5972], ["N", 0.7191, 0.2271, 0.577], ["Si", 0.5161, 0.513, 0.6541], ["O", 0.3119, 0.8025, 0.6857], ["O", 0.6326, 0.8177, 0.7233], ["Si", 0.1462, 0.8912, 0.7992], ["Si", 0.1551, 0.2697, 0.8284], ["N", 0.5577, 0.3334, 0.5252], ["N", 0.8671, 0.1151, 0.5164], ["O", 0.9934, 0.1818, 0.6897], ["O", 0.735, 0.919, 0.8219], ["O", 0.0471, 0.6742, 0.6247], ["O", 0.0015, 0.3248, 0.5526], ["Si", 0.9774, 0.1605, 0.5565], ["N", 0.8195, 0.0258, 0.7414], ["O", 0.8532, 0.4541, 0.9793], ["N", 0.1738, 0.6981, 0.8969], ["N", 0.0546, 0.839, 0.9721], ["Si", 0.0684, 0.1006, 0.6499], ["N", 0.4482, 0.248, 0.6103], ["Si", 0.4103, 0.4162, 0.5069], ["O", 0.277, 0.8761, 0.8326], ["Si", 0.119, 0.8433, 0.9217], ["Si", 0.7959, 0.1346, 0.9343], ["O", 0.1179, 0.087, 0.5408], ["N", 0.0743, 0.6979, 0.7122], ["O", 0.652, 0.5554, 0.4438], ["Si", 0.4421, 0.1815, 0.8584], ["O", 0.4049, 0.5729, 0.5276], ["O", 0.7413, 0.1382, 0.665], ["O", 0.9466, 0.6506, 0.443], ["Si", 0.6951, 0.1946, 0.5199], ["O", 0.9117, 0.5004, 0.6734], ["O", 0.2602, 0.8199, 0.525], ["N", 0.749, 0.2532, 0.4539], ["N", 0.4682, 0.6667, 0.9668], ["N", 0.8164, 0.3878, 0.8367], ["N", 0.8252, 0.7642, 0.6763], ["N", 0.2038, 0.4316, 0.6067], ["N", 0.9353, 0.1533, 0.9705], ["O", 0.3472, 0.9509, 0.9762], ["N", 0.949, 0.1012, 0.6079], ["O", 0.055, 0.3492, 0.4466], ["Si", 0.205, 0.8902, 0.4825], ["N", 0.2659, 0.3196, 0.5227], ["Si", 0.8647, 0.9479, 0.7908], ["O", 0.6653, 0.5386, 0.6983], ["N", 0.6629, 0.0642, 0.9678], ["Si", 0.2405, 0.7146, 0.8434], ["Si", 0.6796, 0.9567, 0.869], ["O", 0.1814, 0.9304, 0.7499], ["Si", 0.3737, 0.4617, 0.8579], ["N", 0.2395, 0.7672, 0.4443], ["Si", 0.8371, 0.1641, 0.7086], ["Si", 0.3664, 0.0954, 0.6082], ["Si", 0.3676, 0.308, 0.9383], ["Si", 0.6562, 0.9072, 0.5481], ["O", 0.5588, 0.0668, 0.8556], ["N", 0.8859, 0.7973, 0.7656], ["N", 0.905, 0.5262, 0.7603], ["Si", 0.6727, 0.4057, 0.8747], ["O", 0.4069, 0.1767, 0.9105], ["O", 0.4768, 0.1618, 0.4439], ["N", 0.1232, 0.992, 0.9017], ["O", 0.5397, 0.8472, 0.4431], ["O", 0.6128, 0.0447, 0.5175], ["Si", 0.9996, 0.0515, 0.8713], ["Si", 0.6589, 0.7097, 0.6843], ["Si", 0.7972, 0.8606, 0.7229], ["O", 0.5215, 0.8081, 0.5502], ["O", 0.0316, 0.9254, 0.4735], ["Si", 0.7714, 0.1046, 0.6136], ["O", 0.362, 0.0655, 0.5562], ["N", 0.2272, 0.1651, 0.637], ["Si", 0.2629, 0.1417, 0.5223], ["N", 0.8016, 0.3086, 0.7384], ["N", 0.5302, 0.6906, 0.6505], ["N", 0.7417, 0.7434, 0.9687], ["O", 0.4249, 0.9534, 0.6284], ["O", 0.5182, 0.3478, 0.9703], ["Si", 0.6185, 0.6929, 0.928], ["O", 0.2958, 0.1694, 0.8308], ["Si", 0.1653, 0.8469, 0.7041], ["N", 0.3087, 0.445, 0.9104], ["O", 0.1236, 0.5701, 0.5478], ["N", 0.6418, 0.5505, 0.9011], ["Si", 0.9204, 0.3452, 0.8806]]}, "definitions": "The barrier for holes is the channel's valence edge less the insulator's, and that for electrons is the insulator's conduction edge less the channel's. By our own rule, the glass's valence edge passes over one filled level for every 20 anions, which in oxides usually puts it 0.2 to 0.7 eV under the highest, and with nitrogen can put it further. Its conduction edge passes over up to as many empty levels that are spread over fewer than ten atoms.", "run_times": ["r²SCAN and HSE06 on the channel's crystal in our DFT code (8 atoms): 9 s on 16 vCPUs (AMD EPYC).", "melt, quench and vibrations of the glass with PET-MAD, 6 runs (125 atoms): 1,807 to 3,124 s each on 4 vCPUs (AMD EPYC).", "r²SCAN relaxation of the glass in our DFT code, 5 runs (125 atoms): 89 to 434 s each on 16 vCPUs (AMD EPYC).", "levels of the glass in our DFT code, once with HSE06 and twice with dielectric-dependent PBE0, 5 runs (125 atoms): 281 to 481 s each on 16 vCPUs (AMD EPYC, Intel Xeon).", "r²SCAN relaxation of the glass in our DFT code, with no result: 279 s on 16 vCPUs (AMD EPYC).", "melt and quench of the insulator on the channel with PET-MAD, 10 runs (250 atoms): 589 to 2,887 s each on 16 vCPUs (AMD EPYC, Intel Xeon).", "r²SCAN relaxation of the stack in our DFT code, 10 runs (250 atoms): 67 to 218 s each on 16 vCPUs (AMD EPYC, Intel Xeon)."]}